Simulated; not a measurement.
{"formula": "AmO2(IO3)2", "space_group": "P2_1/c", "property": "electric field gradients and quadrupole couplings", "method": {"name": "r²SCAN+rVV10", "program": "dft", "known_error": "In our tests on 74 crystals, none a known magnet or with a U, 83 quadrupole couplings lay typically 10% from the measured ones, but small ones can be far off, and in four salts with nearly degenerate d orbitals Fe's Mössbauer splittings were mostly 1.6 to 3 times too large."}, "notes": ["The gradients are for atoms at rest. Vzz is the tensor's principal value of largest size. A coupling is the size of eQVzz/h, for the isotope's tabulated quadrupole moment Q (Stone, IAEA, INDC(NDS)-0833, 2021). A site's number counts its element's sites in the structure's order.", "Spin–orbit coupling is left out, which can move the gradients at and beside Am and I. In our tests it moved some heavy elements' by next to nothing, and Bi's in Bi₂Se₃ by over half.", "The gradients are those of the magnetic state, whose order, uneven filling of the orbitals or slight distortion can give a site a gradient or an asymmetry that the structure's symmetry forbids. Where it makes a site's atoms differ, the largest is given. An NQR line leaves out the hyperfine field of that order, which would split it.", "The remaining notes are on the crystal's structure and ground state.", "Nearly all the compounds of Am from which the hull is built are copies of like elements' compounds, so a missing competing phase is likelier than usual.", "A partly filled 5f shell has several states in r²SCAN, and a calculation can end in one that is up to 0.1 eV per atom above the lowest, with another gap and another ranking of the magnetic orders. In our tests against measurement, r²SCAN bound trivalent americium too weakly, by about 0.8 eV for each Am atom, and tetravalent by 0.4. So it can make americium divalent where it really isn't.", "The ground state's moments on americium are the spins alone, without the orbital moments that spin–orbit coupling brings. In trivalent americium, the usual kind, the orbital moment cancels the spin, so americium may really have no moment.", "r²SCAN puts the filled 5f levels of americium too high and the empty ones too low, so the real gap may be much wider than r²SCAN's, as it was by 1.5 to 2 eV in our tests of three dioxides.", "With spin–orbit coupling a gap in r²SCAN+rVV10 is usually too narrow, so it needn't be nearer the real one than the gap without.", "r²SCAN+rVV10 can choose the wrong magnetic order, or give one to a crystal that really has none."], "caution": "The crystal's structure or ground state is in some doubt; see the notes after the results.", "structure": {"cell": {"a": 4.2, "b": 17.04, "c": 5.418, "beta": 117.98}, "sites": [["Am", "2a", 0, 0, 0], ["I", "4e", 0.4256, 0.1632, 0.759], ["O", "4e", 0.1423, 0.6327, 0.7206], ["O", "4e", 0.1872, 0.045, 0.3247], ["O", "4e", 0.44, 0.0653, 0.9125], ["O", "4e", 0.4047, 0.7185, 0.4216]], "relaxed_in": "r²SCAN+rVV10", "starting_structure": "a guess, made by putting other elements into another crystal's structure, with its cell estimated from like compounds, by learned potentials and a fit to DFT's volumes"}, "values": {"sites": {"Am": {"Vzz_1e21_V_per_m2": null}, "I": {"Vzz_1e21_V_per_m2": -57.3, "asymmetry": 0.31, "Vzz_axis": "at 52° to its shortest bond (to O)", "isotope": "127I", "quadrupole_coupling_size_MHz": 954, "highest_NQR_line_MHz": 281}, "O1": {"Vzz_1e21_V_per_m2": 14.3, "asymmetry": 0.24, "isotope": "17O", "quadrupole_coupling_size_MHz": 8.84, "highest_NQR_line_MHz": 2.62}, "O2": {"Vzz_1e21_V_per_m2": 4.0, "asymmetry": 0.14, "isotope": "17O", "quadrupole_coupling_size_MHz": 2.48, "highest_NQR_line_MHz": 0.741}, "O3": {"Vzz_1e21_V_per_m2": 13.3, "asymmetry": 0.38, "isotope": "17O", "quadrupole_coupling_size_MHz": 8.24, "highest_NQR_line_MHz": 2.41}, "O4": {"Vzz_1e21_V_per_m2": 15.3, "asymmetry": 0.14, "isotope": "17O", "quadrupole_coupling_size_MHz": 9.44, "highest_NQR_line_MHz": 2.82}}}, "ground_state": {"method": "r²SCAN+rVV10", "program": "dft", "energy_above_hull_meV_per_atom": 16, "magnetic_order": "antiferromagnetic"}, "notes_on_the_results": {"notes": ["In 10²¹ V/m², Vzz comes out as +170 (asymmetry 0.12) at Am. That isn't given as a value, since the f shell may be partly filled, and this calculation can't be relied on for which of its orbitals are filled.", "By Löwdin's projections, I's p orbital along the axis of Vzz holds 1.14 electrons, and the two across it 0.83 each on average. These counts move charge from anions to cations, so they compare only between sites with like neighbours, and to about 0.03 electron. In our tests such counts followed large changes of a gradient, but not always those of about 10%.", "The remaining notes are on the crystal's structure and ground state.", "The ground state's band edges weren't searched for again with spin–orbit coupling, so its gap with that may be too wide."]}, "run_times": {"this_property": ["r²SCAN+rVV10 single point with electric field gradients (44 atoms, 72 k-points, spin-polarised): 3.8 min on 16 vCPUs (Intel Xeon).", "r²SCAN+rVV10 single point (44 atoms, 72 k-points, spin-polarised): 4.5 min on 16 vCPUs (Intel Xeon).", "Together these used 2.2 vCPU-hours."]}}